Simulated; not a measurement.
{"formula": "Cr4GaAl", "space_group": "Cmmm", "property": "plasma frequency and Fermi velocity", "method": {"name": "r²SCAN", "program": "The DFT code and BoltzTraP2 26.3.1", "known_error": "In our tests on 28 metals, its plasma frequencies missed the measured ones by 13% in the median and were mostly too high, most of all in the magnets Fe and FeSn, at 1.7 and 2.6 times the measured."}, "notes": ["BoltzTraP2 interpolated the bands from 10890 irreducible k-points. The sums over the Fermi surface are at 300 K, without spin–orbit coupling. The plasma frequency is Drude's, unscreened. All electrons are taken to have one mean free path λ, which isn't calculated. Correlations that make electrons heavier are left out.", "These are the figures of the magnetic order that is given, and can change much with that order.", "The remaining notes are on the crystal's structure and ground state.", "r²SCAN puts the magnetic metals Cr, Fe and Co too low in energy beside many of their compounds, so one that has been made can seem unstable, most of all where that element is among its competing phases.", "r²SCAN can give a metal moments that are too large, or that the real one lacks, and can choose the wrong order."], "caution": "Some of these results are doubtful; see the notes after them.", "values": {"plasma_frequency_eV": 1.24, "rms_fermi_velocity_1e5_m_per_s": 2.09, "resistivity_times_mean_free_path_1e-16_ohm_m2": 76.8, "lowest_plasma_frequency_eV": 0.6, "highest_plasma_frequency_eV": 1.46, "resistivity_times_mean_free_path_along_best_axis_1e-16_ohm_m2": 58.1, "resistivity_times_mean_free_path_along_worst_axis_1e-16_ohm_m2": 216}, "structure": {"cell": {"a": 4.27, "b": 8.842, "c": 4.27}, "sites": [["Cr", "4i", 0, 0.3265, 0], ["Cr", "4j", 0, 0.1741, 0.5], ["Ga", "2a", 0, 0, 0], ["Al", "2c", 0.5, 0, 0.5]], "relaxed_in": "r²SCAN", "starting_structure": "a calculated one from the Alexandria database"}, "ground_state": {"method": "r²SCAN", "program": "dft", "energy_above_hull_meV_per_atom": 23, "magnetic_order": "antiferromagnetic"}, "notes_on_the_results": {"notes": ["The plasma frequency is 1.46 eV along c, 1.46 along a and 0.60 along b, with a root mean square of 1.24. On their own k-mesh, these sums have 0.18 states per eV and atom at the Fermi level.", "The resistivity times λ is 58.1 × 10⁻¹⁶ Ω m² along c, 58.1 along a and 216 along b, with a harmonic mean of 76.8.", "These figures aren't quite converged: between the two densest k-meshes that were used, the lowest, the middle and the highest plasma frequency differ by 0.00, 0.06 and 0.06 eV, and their root mean square by 4%.", "In this method it has few carriers, whose number rests on a slight overlap of the bands, so these figures are only rough.", "The remaining notes are on the crystal's structure and ground state.", "Another structure of this formula, one from OQMD in space group P4/mmm, lies 6 meV per atom below the crystal."]}, "run_times": {"this_property": ["r²SCAN single point with band energies, 35 runs (12 atoms, 512 k-points, spin-polarised): from 20 s (bands at 216 k-points) to 1.7 min (bands at 641 k-points) on 16 vCPUs, summing to 20 min.", "BoltzTraP2, band interpolation and Boltzmann transport, 4 runs (12 atoms, 16 bands): from 4 s (92 irreducible k-points) to 14 s (1,469 irreducible k-points) on 4 vCPUs (Intel Xeon), summing to 27 s.", "BoltzTraP2, band interpolation and Boltzmann transport, 2 runs (12 atoms, 16 bands): 54 s (3,968 irreducible k-points) and 6.8 min (10,890 irreducible k-points) on 32 vCPUs (Intel Xeon).", "Together these used 9.5 vCPU-hours."]}}